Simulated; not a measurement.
{"formula": "Zn3TeO6", "space_group": "R3", "property": "relaxed structure and formation energy", "method": {"name": "r²SCAN", "program": "dft", "known_error": "On oxides and halides in our tests, it missed measured formation enthalpies by 0.07 eV per atom and volumes by 1% on average. Its competing phases and elements may have used any of our builds. Put on one zero, their energies agreed within 0.13 meV per atom in nine of ten, but about one magnetic run in fifty ended in another state."}, "notes": ["A learned potential took the relaxation's first steps, and DFT finished it. No distortion of lower symmetry was looked for, except any that an order of spins or orbitals brings, so the crystal may be unstable against one.", "The values with spin–orbit coupling rest on a further run, with no atom moved. All the others leave it out.", "The hull is built from a list of measured and predicted phases of these elements, in the same method. Most of those were relaxed by a learned potential and then loosely by DFT, which in a few left the potential's cell as it was.", "A label such as Zn1 counts that element's sites, in the structure's order.", "The formation energy is relative to hcp Zn, trigonal Te and O₂ molecules.", "The gap of an oxide of Zn, Cd, In or tetravalent Sn in r²SCAN is often half the real one."], "values": {"formation_energy_eV_per_atom": -1.443, "energy_above_hull_meV_per_atom": 30, "cohesive_energy_eV_per_atom": 3.82, "band_gap_eV": 2.0, "gap_is_direct": false, "least_direct_gap_eV": 2.04, "density_g_per_cm3": 6.5, "volume_Å3_per_atom": 10.73, "magnetic_order": "none", "formation_energy_with_spin_orbit_eV_per_atom": -1.435, "band_gap_with_spin_orbit_eV": 2.0, "least_direct_gap_with_spin_orbit_eV": 2.03, "dimensions_of_bonding": 3, "is_polar": true, "nearest_neighbours_Å": {"Te–O": 1.92, "Zn–O": 1.99}, "neighbours": {"Zn1": "6 O (3 at 1.99 and 3 at 2.26 Å) [ZnO₆ octahedron, uneven bonds, angles 78 to 109°]", "Zn2": "6 O (3 at 2.02 and 3 at 2.23 Å) [ZnO₆ octahedron, uneven bonds, angles 80 to 102°]", "Zn3": "6 O (3 at 2.00 and 3 at 2.30 Å) [ZnO₆ octahedron, uneven bonds, angles 69 to 110°]", "Te": "6 O (3 at 1.92 and 3 at 1.95 Å) [TeO₆ octahedron, angles 85 to 96°]", "O1": "1 Te at 1.92 Å and 3 Zn (1 at 2.00, 1 at 2.23 and 1 at 2.26 Å)", "O2": "1 Te at 1.95 Å and 3 Zn (1 at 1.99, 1 at 2.02 and 1 at 2.30 Å)"}, "shortest_distances_of_other_pairs_Å": {"Zn–Zn": 3.04}, "lowest_mixture_of_other_formulas": [{"formula": "Zn2TeO5", "space_group": "C2/c", "share_of_atoms": 0.8, "formation_energy_eV_per_atom": -1.371, "structure_is_from": "Alexandria"}, {"formula": "ZnO", "space_group": "P6_3mc", "share_of_atoms": 0.2, "formation_energy_eV_per_atom": -1.636, "structure_is_from": "the Materials Project"}], "energy_above_that_mixture_meV_per_atom": -19}, "measured": ["Measured on Zn3TeO6 (C2/c): volume 11.32 Å³/atom (293 K, diffraction)."], "structure": {"cell": {"a": 5.19, "c": 13.794}, "sites": [["Zn", "3a", 0, 0, 0], ["Zn", "3a", 0, 0, 0.2201], ["Zn", "3a", 0, 0, 0.4919], ["Te", "3a", 0, 0, 0.7068], ["O", "9b", 0.0321, 0.6994, 0.7786], ["O", "9b", 0.0452, 0.3708, 0.2844]], "relaxed_in": "r²SCAN", "before_relaxation": {"source": "a calculated one from the Open Quantum Materials Database", "space_group": "R3", "cell": {"a": 5.202, "c": 13.76}, "sites": [["Zn", "3a", 0, 0, 0], ["Zn", "3a", 0, 0, 0.2203], ["Zn", "3a", 0, 0, 0.4911], ["Te", "3a", 0, 0, 0.7065], ["O", "9b", 0.0342, 0.6986, 0.7783], ["O", "9b", 0.0442, 0.3708, 0.2827]]}}, "notes_on_the_results": {"notes": ["Through its 6 O, Zn1 shares a face with 1 Zn, edges with 3 Te, and corners with 9 Zn (Zn–O–Zn 115 to 127°). Through its 6 O, Zn2 shares a face with 1 Zn, edges with 3 Zn, and corners with 3 Zn (Zn–O–Zn 115°) and 6 Te. Through its 6 O, Zn3 shares a face with 1 Te, edges with 3 Zn, and corners with 6 Zn (Zn–O–Zn 121 to 127°) and 3 Te. Through its 6 O, Te shares a face with 1 Zn, edges with 3 Zn, and corners with 9 Zn.", "The crystal lies 30 meV per atom above another structure of this formula, one built by analogy with a form of Zn₂CoTeO₆, in space group C2/c. That structure has a formation energy of −1.472 eV per atom and 11.5 Å³ per atom, and is listed with 20 atoms in its primitive cell. On its own mesh of k-points, that structure's gap is 2.0 eV in r²SCAN.", "Another structure of this formula, a measured one (COD 2211529) in space group C2/c, lies 23 meV per atom below the crystal.", "No moments survive from a start with parallel spins.", "The band gap is indirect, from a point near k = (0, 0, 0.7) to Γ. The least direct gap lies at Γ. Here k is in the reciprocal axes of the conventional cell."]}, "run_times": {"relaxation_and_ground_state": ["The learned potential PET-MAD, first guess at the structure, which DFT may not use (10 atoms): 11 s on 4 vCPUs (AMD EPYC).", "r²SCAN single point, 3 runs (10 atoms): from 10 s (4×4×4 k-mesh) to 25 s (98 k-points, spin-polarised) on 4 vCPUs (Intel Xeon), summing to 52 s.", "r²SCAN relaxation (10 atoms, 98 k-points, 6 steps): 17 s on 4 vCPUs (Intel Xeon).", "r²SCAN single point with band energies, 3 runs (10 atoms, 98 k-points): from 10 s (bands at 7 k-points) to 23 s (bands at 91 k-points) on 4 vCPUs (Intel Xeon), summing to 44 s.", "r²SCAN+SOC single point with band energies (10 atoms, 4×4×4 k-mesh, bands at 10 k-points): 28 s on 4 vCPUs (Intel Xeon).", "Together these used 10 vCPU-minutes."]}}